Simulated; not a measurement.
{"formula": "Ca3PdZn3", "space_group": "C2/m", "property": "electric field gradients and quadrupole couplings", "method": {"name": "r²SCAN", "program": "our DFT code", "known_error": "In our tests on 74 crystals, 83 quadrupole couplings of various elements lay typically 10% from the measured ones, and within 25% four times in five, though small ones can be far off."}, "notes": ["The gradients are for atoms at rest. Vzz is the tensor's principal value of largest size. A coupling is the size of eQVzz/h, for the isotope's tabulated quadrupole moment Q (Stone, IAEA, INDC(NDS)-0833, 2021). A site's number counts its element's sites in the structure's order.", "The gradient at Pd is what is left of large parts that cancel. In our repeats of gradients over 0.3 × 10²¹ V/m² that passed our other checks, our DFT code's and VASP's sizes differed by over a quarter at 3 of 36 sites of Pd and 12 of 55 of Pt."], "caution": "Some of these results are doubtful; see the notes after them.", "values": {"sites": {"Ca1": {"Vzz_1e21_V_per_m2": 1.2, "asymmetry": 0.38, "isotope": "43Ca", "quadrupole_coupling_size_MHz": 1.19, "highest_NQR_line_MHz": 0.251}, "Ca2": {"Vzz_1e21_V_per_m2": -0.62, "asymmetry": 0.95, "isotope": "43Ca", "quadrupole_coupling_size_MHz": 0.615, "highest_NQR_line_MHz": 0.119}, "Ca3": {"Vzz_1e21_V_per_m2": 1.24, "asymmetry": 0.34, "isotope": "43Ca", "quadrupole_coupling_size_MHz": 1.23, "highest_NQR_line_MHz": 0.26}, "Pd": {"Vzz_1e21_V_per_m2": -3.2, "asymmetry": 0.31, "isotope": "105Pd", "quadrupole_coupling_size_MHz": 51.0, "highest_NQR_line_MHz": 15.0}, "Zn1": {"Vzz_1e21_V_per_m2": -2.12, "asymmetry": 0.84, "Vzz_axis": "along b", "isotope": "67Zn", "quadrupole_coupling_size_MHz": 6.25, "highest_NQR_line_MHz": 1.69}, "Zn2": {"Vzz_1e21_V_per_m2": -5.09, "asymmetry": 0.4, "Vzz_axis": "at 35° to its shortest bond (to Zn)", "isotope": "67Zn", "quadrupole_coupling_size_MHz": 15.0, "highest_NQR_line_MHz": 4.37}, "Zn3": {"Vzz_1e21_V_per_m2": -5.46, "asymmetry": 0.5, "Vzz_axis": "at 33° to its shortest bond (to Zn)", "isotope": "67Zn", "quadrupole_coupling_size_MHz": 16.1, "highest_NQR_line_MHz": 4.63}}}, "structure": {"cell": {"a": 10.682, "b": 4.363, "c": 14.966, "beta": 108.88}, "sites": [["Ca", "4i", 0.0348, 0, 0.3881], ["Ca", "4i", 0.1085, 0, 0.9214], ["Ca", "4i", 0.2558, 0, 0.2392], ["Pd", "4i", 0.2594, 0, 0.6054], ["Zn", "4i", 0.3589, 0, 0.4629], ["Zn", "4i", 0.4038, 0, 0.9219], ["Zn", "4i", 0.446, 0, 0.7648]], "relaxed_in": "r²SCAN", "starting_structure": "a guess, made by putting other elements into a known structure and scaling its cell"}, "ground_state": {"method": "r²SCAN", "program": "our DFT code", "energy_above_hull_meV_per_atom": 23, "magnetic_order": "none"}, "notes_on_the_results": {"notes": ["At Ca1, Ca2, Ca3 and Pd, a coarser mesh of k-points may change the gradient by up to a quarter, or by 0.04 × 10²¹ V/m² where it is small.", "Where the asymmetry is near 1, Vzz's sign and axis say little."]}, "run_times": {"this_property": ["Our DFT code, r²SCAN single point with electric field gradients, 2 runs (14 atoms): 14 s (288 k-points) and 40 s (720 k-points) on 16 vCPUs (AMD EPYC)."]}}